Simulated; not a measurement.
{"formula": "BaSrMnO4", "space_group": "I4mm", "property": "band gap", "method": {"name": "HSE06, without phonons or spin–orbit coupling", "program": "dft", "known_error": "In our tests on 44 magnetic insulators of 3d metals, HSE06 missed the measured gap, mostly an edge of absorption, by 0.7 eV on average, and was usually too wide."}, "notes": ["Whether the gap is direct is judged in the zone of the magnetic cell, which is twice as large as the crystal's primitive cell and folds its bands.", "The remaining notes are on the crystal's structure and ground state.", "r²SCAN+U can choose the wrong magnetic order, or give one to a crystal that really has none."], "values": {"band_gap_eV": 2.03, "gap_type": "indirect, but nearly direct", "least_direct_gap_eV": 2.04, "sizes_of_the_largest_moments_within_atomic_spheres_μB": {"Mn": 2.63}}, "structure": {"cell": {"a": 3.863, "c": 12.923}, "sites": [["Ba", "2a", 0, 0, 0], ["Sr", "2a", 0, 0, 0.2868], ["Mn", "2a", 0, 0, 0.6491], ["O", "2a", 0, 0, 0.4978], ["O", "2a", 0, 0, 0.7974], ["O", "4b", 0, 0.5, 0.1526]], "relaxed_in": "r²SCAN+U (U = 1.7 eV on Mn)", "starting_structure": "a calculated one from the Alexandria database"}, "ground_state": {"method": "r²SCAN+U", "program": "dft", "energy_above_hull_meV_per_atom": 42, "band_gap_eV": 0.91, "magnetic_order": "antiferromagnetic"}, "run_times": {"this_property": ["HSE06 single point with band energies (14 atoms, 36 k-points, bands at 5 k-points, spin-polarised): 23 s on 16 vCPUs (AMD EPYC)."]}}